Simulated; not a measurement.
{"formula": "BaMnAsF", "space_group": "P4/nmm", "property": "infrared spectrum", "method": {"name": "PBEsol+U (U = 3.9 eV on Mn), from the harmonic vibrations at Γ and the Born charges", "program": "dft", "known_error": "In our tests of r²SCAN on 200 measured infrared and Raman lines of 41 crystals, half of the frequencies were within 1.6% and nine in ten within 7%, soft ones worst, but no intensity was compared with a measurement; none of those tests was in PBEsol+U."}, "notes": ["By symmetry, the optical modes are 2A1g + 2B1g + 4Eg, seen in Raman spectra alone; and 3A2u + 3Eu, seen in infrared spectra alone.", "The lines are at their harmonic, transverse frequencies. Stability away from Γ wasn't calculated. Only some are described one by one, mostly the strongest. Intensities are areas, averaged over directions and for a mole of the formula as it's written. A relative one has the largest as 100. Brackets give the direction of the field that is absorbed. Only the main shares of the kinetic energy are given. A line with no motion named may still stretch bonds.", "The remaining notes are on the crystal's structure and ground state.", "r²SCAN can choose the wrong magnetic order, or give one to a crystal that really has none."], "caution": "The crystal's structure or ground state is in some doubt; see the notes after the results.", "structure": {"origin_choice": 2, "cell": {"a": 4.267, "c": 9.604}, "sites": [["Ba", "2c", 0.25, 0.25, 0.3391], ["Mn", "2a", 0.75, 0.25, 0], ["As", "2c", 0.25, 0.25, 0.8492], ["F", "2b", 0.75, 0.25, 0.5]], "relaxed_in": "r²SCAN", "starting_structure": "a calculated one from the Open Quantum Materials Database"}, "values": {"infrared_active_lines": 6, "strongest_line_cm-1": 192, "its_intensity_km_per_mol": 364, "total_intensity_km_per_mol": 1099, "highest_polar_longitudinal_frequency_cm-1": 337, "lines": [{"frequency_cm-1": 67, "symmetry": "Eu (⊥ c)", "relative_intensity": 9, "raman_active": false, "kinetic_energy": "Ba 40%, Mn 27%, As 27%"}, {"frequency_cm-1": 85, "symmetry": "A2u (∥ c)", "relative_intensity": 14, "raman_active": false, "kinetic_energy": "Ba 45%, As 37%, Mn 17%"}, {"frequency_cm-1": 192, "symmetry": "Eu (⊥ c)", "relative_intensity": 100, "raman_active": false, "kinetic_energy": "Mn 53%, As 46%", "motion": "stretches Mn–As"}, {"frequency_cm-1": 201, "symmetry": "Eu (⊥ c)", "relative_intensity": 67, "raman_active": false, "kinetic_energy": "F 88%", "motion": "stretches Ba–F"}, {"frequency_cm-1": 220, "symmetry": "A2u (∥ c)", "relative_intensity": 52, "raman_active": false, "kinetic_energy": "Mn 50%, F 27%, As 22%", "motion": "stretches Mn–As"}, {"frequency_cm-1": 268, "symmetry": "A2u (∥ c)", "relative_intensity": 59, "raman_active": false, "kinetic_energy": "F 65%, As 16%", "motion": "stretches Ba–F"}], "all_absorbing_lines_cm-1": [67, 85, 192, 201, 220, 268], "their_relative_intensities": [9, 14, 100, 67, 52, 59]}, "ground_state": {"method": "r²SCAN", "program": "dft", "energy_above_hull_meV_per_atom": 0, "magnetic_order": "antiferromagnetic"}, "notes_on_the_results": {"notes": ["Perturbation theory here doesn't take r²SCAN with spin, so the crystal was relaxed again in PBEsol+U, with a U of 3.9 eV on Mn. These results are for that crystal, and the structure that is given is the one from which it began. The new cell is 0.4% smaller, and its gap on the k-mesh is 1.40 eV.", "The Born charges, as means over directions and each element's atoms, are 3.03 for Ba, 1.19 for Mn, −2.38 for As and −1.84 for F.", "The remaining notes are on the crystal's structure and ground state.", "Without a U, the gap in r²SCAN of a compound with moments on an open d shell can be several times too narrow."]}, "run_times": {"this_property": ["PBEsol+U single point, 2 runs (8 atoms, spin-polarised): 15 s (64 k-points) and 27 s (216 k-points) on 4 vCPUs (AMD EPYC).", "PBEsol+U relaxation (8 atoms, 64 k-points, spin-polarised, 7 steps): 56 s on 4 vCPUs (AMD EPYC).", "PBEsol+U single point with band energies, 2 runs (8 atoms, 216 k-points, spin-polarised): 24 s (bands at 3 k-points) and 40 s (bands at 58 k-points) on 4 vCPUs (AMD EPYC).", "PBEsol+U DFPT Γ-point phonons, permittivity and Born charges with their ground state (8 atoms, 128 k-points, 128-point k-mesh for the field's response in a reduced basis, spin-polarised): 2.6 min on 16 vCPUs (AMD EPYC).", "Together these used 53 vCPU-minutes."]}}